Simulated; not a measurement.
{"subject": "Diffusion of one Ag adatom on TiN(111), with a full layer of NH in the places of the next N", "series": ["Adatoms on TiN(111), with a full layer of NH in the places of the next N, in which the adatom changes"], "substrate": "The cell has Ti₄₈H₁₂N₄₈O₁₂ and one adatom, in 10.35 × 10.35 Å at 120°, and is 25.9 Å high. The slab was cut from the bulk crystal, with 7 atomic layers, of which 4 are Ti. The lowest 3 are held at the bulk's places. A held layer of O covers its back. Its lattice constants are r²SCAN+rVV10's. The full, ordered layer is an idealised ending. The clean slab was relaxed in each semilocal method, also from one random shake, which found nothing lower by over 0.02 eV.", "method": {"r²SCAN+rVV10": "Plane-wave PAW in the DFT code, with a cutoff of 570 eV (the middle of a smooth one), 3 × 3 k-points centred on Γ, Gaussian smearing of 0.15 eV extrapolated to zero, and a dipole correction. Sites and saddles were run without spin, unless a test of each found a lower magnetic state. Each site and saddle is converged to 0.03 eV/Å on DFT's own forces, and each saddle's DFT curvature along its path is negative or nearly zero, unless a doubt says otherwise. Forces had an SCF tolerance of 1e-6 eV an atom, which is looser than the default. Each energy had the default, and the program's search for lower electronic states.", "rev-vdW-DF2": "Converged in the same way in the same cell, with a cutoff of 510 eV. r²SCAN+rVV10's points didn't give its barriers, so it had a search of its own, from those paths.", "RPBE": "Converged in the same way in the same cell, with a cutoff of 510 eV. r²SCAN+rVV10's points didn't give its barriers, so it had a search of its own, from those paths.", "search": "The learned potential PET-MAD-S v1.6.0, corrected to this case's 15 r²SCAN+rVV10 points, proposed the structures. From 6 unlike places it found 2 sites and traced 1 path between sites. Exchange with the surface's atoms isn't covered. Every energy here is DFT's, but which sites a saddle joins, and the stability of each point in other directions, rest on that corrected potential. Two uncorrected potentials also relaxed starts on and between the surface's caps. DFT tried 2 proposals of theirs, which gave no site under the lowest until then.", "left_out": "The energies have no zero-point or thermal part, and no spin–orbit coupling. The cell is neutral, and the surface has no defects but those named."}, "known_errors": ["Against 87 measured barriers on flat faces, mostly of metals, r²SCAN+rVV10's median error is 26% (0.08 eV), more often too high than too low, which misses our mark of 20%. Between cases that share an adatom or a substrate and differ by over 0.1 eV, it has the right order in 169 of 186 pairs, with a mean error of 47% of the mean difference. The measurements have errors too, and those of different laboratories sometimes differ severalfold. Only 9 of them aren't on metals (Ge(001), Si(001), TiO2(110), graphene), and there the median error is 31% (0.09 eV), or 26% in PBEsol.", "Against 26 measured adsorption energies of metal atoms, nearly all on metals, r²SCAN+rVV10's median error is 26% (0.53 eV; always guessing the measured median gives 15%), and it binds too strongly in 21. That misses our mark of 10%.", "A harder search from other starts, begun on another potential, was made for 19 random cases of this sort (4 slower ones, on the less symmetric faces above all, had not ended, and may do worse). It changed 1 of 18 barriers by over 0.03 eV (+0.12 eV), and 3 more had a value in only one of the searches. Rearranged structures are only met by chance, and it met one over 0.1 eV below the usual search's lowest in 4 of those cases. In one its lowest site was 0.1 eV (3%) lower.", "Thicker or wider slabs of this sort weren't tried with an adatom."], "meanings": "An adsorption energy is from the clean slab and the free atom, and is negative where the atom binds. A barrier for hopping is the highest saddle on the lowest route that was found from the adatom's lowest site to a copy of it, less that site's energy. A structure counts as rearranged, and not as a site, if an atom of the slab has left its place, or if the adatom lies over 2 Å below where it would touch the slab from above (by covalent radii). Hydrogen isn't counted in that height, and at a site the hydrogens may have turned, and one may have left its atom, by up to 4.2 Å.", "doubts": ["Some of these results are doubtful; see the notes after them."], "energies_eV": {"barrier for hopping, in the easiest direction": {"r²SCAN+rVV10": 0.027, "rev-vdW-DF2": 0.022, "RPBE": 0.014}, "adsorption energy at the search's lowest site, which is only metastable": {"r²SCAN+rVV10": -0.676, "rev-vdW-DF2": -0.724, "RPBE": -0.331}, "adsorption energy in a structure with a surface bond to H opened": {"r²SCAN+rVV10": -1.378, "rev-vdW-DF2": -1.085, "RPBE": -0.549}}, "agreement_between_methods": ["The barrier for hopping spans 0.013 eV among these 3 methods, or 62% of their mean size.", "The adsorption energy spans 0.393 eV among these 3 methods, or 68% of their mean size.", "The adsorption energy in a structure with a surface bond to H opened spans 0.829 eV among these 3 methods, or 83% of their mean size.", "They agree on the sign of each energy that more than one of them gives."], "rates_per_second": {"about": "At 25, 100, 250 and 400 °C, for crossing one copy of that saddle from the site that its barrier counts from, by transition-state theory with no tunnelling or recrossing. Every method takes r²SCAN+rVV10's prefactors, which treat the adatom alone, on a held slab, as a quantum harmonic oscillator. The prefactors haven't been checked against measurements, and an error of 0.1 eV in a barrier changes a rate 49-fold at 25 °C and 5.6-fold at 400 °C.", "hopping, in the easiest direction": {"prefactor": "6.3e11, 6.3e11, 6.3e11, 6.3e11 (from vibrations of 0.8, 0.8 and 1.8 THz at the site, and 0.9 and 1.8 THz across the saddle)", "note": "The barrier is under 3 kT from 25 °C in r²SCAN+rVV10, rev-vdW-DF2 and RPBE. The motion is then no longer by separate hops, and the rate is only a scale.", "r²SCAN+rVV10": "2.2e11, 2.7e11, 3.5e11, 4.0e11", "rev-vdW-DF2": "2.7e11, 3.2e11, 3.9e11, 4.3e11", "RPBE": "3.7e11, 4.1e11, 4.6e11, 5.0e11", "fastest_over_slowest": "1.7, 1.5, 1.3, 1.3"}}, "routes_in_r²SCAN+rVV10": {"barrier for hopping, in the easiest direction": "Routes of this height span the whole plane. On the corrected potential one of them has 2 moves, of 1.6 and 1.6 Å, and advances by (0.0, 3.0) Å."}, "sites_and_saddles_in_r²SCAN+rVV10": {"lowest site": {"nearest_neighbours_A": "1 H at 2.35, 2 H at 2.36, 3 N at 3.29, 1 H at 3.81, 2 H at 3.82", "height_over_the_clean_slab's_outermost_atom_A": 1.79, "most_displaced_atom_of_the_slab": "H, by 0.19 Å", "adatom's_Bader_charge_e": -0.28, "adatom's_Hirshfeld_moment_muB": 0.0, "change_in_the_work_function_eV": 1.4, "atoms_around_the_adatom_A": "Ag 0.00 0.00 0.00; H 0.77 1.33 -1.78; H -1.54 -0.01 -1.78; H 0.77 -1.34 -1.78; N 0.85 1.47 -2.81; N -1.71 -0.01 -2.81; N 0.85 -1.49 -2.81; H -1.68 2.91 -1.80; H 3.37 -0.01 -1.80; H -1.68 -2.93 -1.80"}, "saddle of the hop": {"energy_over_the_lowest_site_eV": 0.027, "nearest_neighbours_A": "2 H at 2.26, 1 H at 2.88, 1 H at 3.20, 1 N at 3.22, 1 N at 3.23, 1 N at 3.71, 1 N at 3.96", "height_over_the_clean_slab's_outermost_atom_A": 1.83, "most_displaced_atom_of_the_slab": "H, by 0.18 Å", "adatom's_Bader_charge_e": -0.29, "adatom's_Hirshfeld_moment_muB": 0.0, "change_in_the_work_function_eV": 1.43, "adatom's_rough_share_of_the_motion_along_the_path": 0.96, "atoms_around_the_adatom_A": "Ag 0.00 0.00 0.00; H -1.05 -0.81 -1.83; H 1.23 0.51 -1.83; H -1.11 1.92 -1.84; H 1.32 -2.28 -1.83; N -1.18 -0.91 -2.86; N 1.38 0.57 -2.86; N -1.19 2.06 -2.85; N 1.39 -2.39 -2.84; Ti -0.33 0.58 -3.96; H -3.71 0.57 -1.82; H 1.37 3.50 -1.82"}, "structure with a surface bond to H opened": {"found": "Apart from the search, by a relaxation that began with the atom inside such a bond. Here one N–H bond has gone from 1.01 to 3.71 Å, with that H 1.61 Å from the adatom. Any other method relaxed this structure.", "nearest_neighbours_A": "1 H at 1.61, 1 N at 2.10", "height_over_the_clean_slab's_outermost_atom_A": 1.0, "most_displaced_atom_of_the_slab": "H, by 2.63 Å, with its neighbours 1 Ag at 1.61 Å", "adatom's_Hirshfeld_moment_muB": 0.0, "atoms_around_the_adatom_A": "Ag 0.00 0.00 0.00; H 0.16 0.06 1.60; N -0.21 -0.08 -2.09; H 2.37 1.39 -1.00; H 2.37 -1.54 -1.00; H -0.21 2.88 -1.00; H -0.21 -3.04 -1.00; H -2.76 1.42 -1.00; H -2.76 -1.57 -1.00; Ti 0.64 1.39 -3.04; N 2.39 1.42 -2.02; Ti 0.64 -1.54 -3.03; N 2.39 -1.57 -2.02; N -0.21 2.92 -2.02; Ti -1.89 -0.08 -3.03; N -0.21 -3.07 -2.02; N -2.80 1.42 -2.02; N -2.80 -1.58 -2.02"}}, "in_the_other_searches": {"rev-vdW-DF2": {"lowest site": {"nearest_neighbours_A": "3 H at 2.43, 1 N at 3.37, 2 N at 3.38, 1 H at 3.85, 2 H at 3.86", "size_of_the_adatom's_moment_muB": 0.0}, "saddle of the easiest hop": {"nearest_neighbours_A": "2 H at 2.33, 1 H at 2.96, 1 H at 3.24, 1 N at 3.30, 1 N at 3.31, 1 N at 3.80", "size_of_the_adatom's_moment_muB": 0.0}}, "RPBE": {"lowest site": {"nearest_neighbours_A": "1 H at 2.67, 2 H at 2.68, 1 N at 3.62, 2 N at 3.63", "size_of_the_adatom's_moment_muB": 0.0}, "saddle of the easiest hop": {"nearest_neighbours_A": "1 H at 2.52, 1 H at 2.84, 1 H at 2.92, 1 N at 3.51, 1 N at 3.77, 1 N at 3.83, 1 H at 3.83, 1 H at 3.96", "size_of_the_adatom's_moment_muB": 0.0}}}, "clean_surface": {"work_function_eV": {"r²SCAN+rVV10": 2.51, "rev-vdW-DF2": 2.86, "RPBE": 2.53}, "top_layer's_d_band_centre_from_the_Fermi_level_eV": {"r²SCAN+rVV10": {"Ti": 1.07}}}, "free_atom": {"moment_muB": {"r²SCAN+rVV10": 1.0, "rev-vdW-DF2": 1.0, "RPBE": 1.0}}, "notes_on_the_results": {"doubts": ["The search's lowest site opens no bond of the surface's caps. A separate start, with the atom inside one of the surface's bonds to H, ended with one N–H bond open, 0.70 eV lower in r²SCAN+rVV10. So any barriers are those of a metastable adatom, and the barrier to that reaction wasn't calculated."]}, "run_times": ["r²SCAN+rVV10 relaxation of a clean slab (120 atoms): 717 s on 16 vCPUs (AMD EPYC).", "search for sites and paths on the learned potential PET-MAD-S v1.6.0 (121 atoms): 119 s on 8 vCPUs (AMD EPYC).", "r²SCAN+rVV10 single points that steer the search in the DFT code, 4 runs (121 atoms): 82 to 495 s each on 16 vCPUs (AMD EPYC 9755, Intel Xeon).", "search for sites and paths on the learned potential PET-MAD-S v1.6.0, corrected to the DFT points so far, 10 runs (121 atoms): 116 to 346 s each on 8 vCPUs (AMD EPYC, Intel Xeon).", "r²SCAN+rVV10 points that settle a minimum, and its search for lower states, in the DFT code, 5 runs (121 atoms): 1,092 to 4,492 s each on 16 vCPUs (AMD EPYC, Intel Xeon).", "r²SCAN+rVV10 points that settle a saddle, and its search for lower states, in the DFT code (121 atoms): 2,074 s on 16 vCPUs (Intel Xeon).", "search for sites between the caps, on the learned potential PET-MAD-S v1.6.0 (121 atoms): 52 s on 16 vCPUs (Intel Xeon).", "search for sites between the caps, on the learned potential PET-OMAD-S v1.0.0 (121 atoms): 45 s on 16 vCPUs (Intel Xeon).", "r²SCAN+rVV10 single point of a clean slab, with the search for lower states, in the DFT code (120 atoms): 526 s on 16 vCPUs (AMD EPYC).", "r²SCAN+rVV10 states of a free atom in the DFT code (1 atoms): 38 s on 8 vCPUs (AMD EPYC).", "r²SCAN+rVV10 points that settle a minimum, and its search for lower states, in the DFT code (121 atoms): 67 s on one H100.", "rev-vdW-DF2 relaxation of a clean slab, 2 runs (120 atoms): 29 to 290 s each on 16 vCPUs (AMD EPYC).", "rev-vdW-DF2 points that settle a minimum, and its search for lower states, in the DFT code (121 atoms): 38 s on one H100.", "RPBE relaxation of a clean slab, 2 runs (120 atoms): 26 to 281 s each on 16 vCPUs (AMD EPYC).", "RPBE points that settle a minimum, and its search for lower states, in the DFT code (121 atoms): 43 s on one H100.", "r²SCAN+rVV10 single points for the adatom's vibrations in the DFT code, 2 runs (121 atoms): 341 to 478 s each on 16 vCPUs (AMD EPYC).", "rev-vdW-DF2 single point of a clean slab, with the search for lower states, in the DFT code (120 atoms): 359 s on 16 vCPUs (AMD EPYC).", "rev-vdW-DF2 states of a free atom in the DFT code (1 atoms): 23 s on 8 vCPUs (AMD EPYC).", "rev-vdW-DF2 points that settle a minimum, and its search for lower states, in the DFT code, 2 runs (121 atoms): 473 to 499 s each on 16 vCPUs (AMD EPYC).", "rev-vdW-DF2 points that settle a saddle, and its search for lower states, in the DFT code, 2 runs (121 atoms): 578 to 4,047 s each on 16 vCPUs (Intel Xeon).", "rev-vdW-DF2 single points that steer the search in the DFT code (121 atoms): 158 s on 16 vCPUs (Intel Xeon 6975P-C).", "RPBE single point of a clean slab, with the search for lower states, in the DFT code (120 atoms): 257 s on 16 vCPUs (AMD EPYC).", "RPBE states of a free atom in the DFT code (1 atoms): 11 s on 8 vCPUs (AMD EPYC).", "RPBE points that settle a minimum, and its search for lower states, in the DFT code, 4 runs (121 atoms): 538 to 981 s each on 16 vCPUs (AMD EPYC, Intel Xeon 6975P-C).", "RPBE points that settle a saddle, and its search for lower states, in the DFT code, 4 runs (121 atoms): 921 to 1,529 s each on 16 vCPUs (AMD EPYC 9755, Intel Xeon, Intel Xeon 6975P-C).", "RPBE single points that steer the search in the DFT code, 2 runs (121 atoms): 97 to 194 s each on 16 vCPUs (AMD EPYC 9755, Intel Xeon)."]}